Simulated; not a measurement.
{"formula": "TiCoGa", "space_group": "R3m", "property": "electric field gradients and quadrupole couplings", "method": {"name": "r²SCAN", "program": "dft", "known_error": "In our tests on 74 crystals, none a known magnet or with a U, 83 quadrupole couplings lay typically 10% from the measured ones, but small ones can be far off, and in four salts with nearly degenerate d orbitals Fe's Mössbauer splittings were mostly 1.6 to 3 times too large."}, "notes": ["The gradients are for atoms at rest. Vzz is the tensor's principal value of largest size. A coupling is the size of eQVzz/h, for the isotope's tabulated quadrupole moment Q (Stone, IAEA, INDC(NDS)-0833, 2021). A site's number counts its element's sites in the structure's order.", "The gradients are those of the magnetic state, whose order, uneven filling of the orbitals or slight distortion can give a site a gradient or an asymmetry that the structure's symmetry forbids. Where it makes a site's atoms differ, the largest is given. An NQR line leaves out the hyperfine field of that order, which would split it.", "The remaining notes are on the crystal's structure and ground state.", "r²SCAN puts the magnetic metals Cr, Fe and Co too low in energy beside many of their compounds, so one that has been made can seem unstable, most of all where that element is among its competing phases."], "caution": "The crystal's structure or ground state is in some doubt; see the notes after the results.", "structure": {"cell": {"a": 4.081, "c": 17.562}, "sites": [["Ti", "3a", 0, 0, 0], ["Ti", "3a", 0, 0, 0.1699], ["Co", "3a", 0, 0, 0.3121], ["Co", "3a", 0, 0, 0.4465], ["Ga", "3a", 0, 0, 0.5846], ["Ga", "3a", 0, 0, 0.7483]], "relaxed_in": "r²SCAN", "starting_structure": "a calculated one from the Alexandria database"}, "values": {"sites": {"Ti1": {"Vzz_1e21_V_per_m2": 4.34, "asymmetry": 0.03, "isotope": "49Ti", "quadrupole_coupling_size_MHz": 25.9, "highest_NQR_line_MHz": 5.56}, "Ti2": {"Vzz_1e21_V_per_m2": -2.71, "asymmetry": 0.0, "isotope": "49Ti", "quadrupole_coupling_size_MHz": 16.2, "highest_NQR_line_MHz": 3.47}, "Co1": {"Vzz_1e21_V_per_m2": 1.57, "asymmetry": 0.28, "isotope": "59Co", "quadrupole_coupling_size_MHz": 15.9, "highest_NQR_line_MHz": 3.39}, "Co2": {"Vzz_1e21_V_per_m2": -1.25, "asymmetry": 0.14, "isotope": "59Co", "quadrupole_coupling_size_MHz": 12.7, "highest_NQR_line_MHz": 2.72}, "Ga1": {"Vzz_1e21_V_per_m2": -2.6, "asymmetry": 0.05, "Vzz_axis": "along c (towards a neighbouring Co)", "isotope": "69Ga", "quadrupole_coupling_size_MHz": 10.8, "highest_NQR_line_MHz": 5.38}, "Ga2": {"Vzz_1e21_V_per_m2": 9.64, "asymmetry": 0.04, "Vzz_axis": "along c", "isotope": "69Ga", "quadrupole_coupling_size_MHz": 39.8, "highest_NQR_line_MHz": 19.9}}}, "ground_state": {"method": "r²SCAN", "program": "dft", "energy_above_hull_meV_per_atom": 91, "magnetic_order": "antiferromagnetic"}, "notes_on_the_results": {"notes": ["By Löwdin's projections, Ga1's p orbital along the axis of Vzz holds 0.90 electrons, and the two across it 0.90 each on average; Ga2's p orbital along the axis of Vzz holds 0.75 electrons, and the two across it 0.98 each on average. These counts move charge from anions to cations, so they compare only between sites with like neighbours, and to about 0.03 electron. In our tests such counts followed large changes of a gradient, but not always those of about 10%.", "At Ti1, Ti2, Co1 and Co2, a coarser mesh of k-points may change the gradient by up to a quarter, or by 0.04 × 10²¹ V/m² where it is small.", "The remaining notes are on the crystal's structure and ground state.", "Another structure of this formula, one built by analogy with a form of TiNiGa, in space group P-62m, lies 44 meV per atom below the crystal.", "DFT often gives a metal weak moments that the real one lacks, so this one's may not be real.", "In its magnetic order, a distortion strains the crystal by up to 0.3% and shifts atoms by up to 0.02 Å, which is averaged out in the structure that is given."]}, "run_times": {"this_property": ["r²SCAN single point with electric field gradients, 2 runs (12 atoms, spin-polarised): 91 s (504 k-points) and 4.7 min (1,134 k-points) on 16 vCPUs (Intel Xeon).", "r²SCAN single point (12 atoms, 648 k-points, spin-polarised): 2.0 min on 16 vCPUs (AMD EPYC).", "Together these used 2.2 vCPU-hours."]}}